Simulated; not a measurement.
{"formula": "MgSn4Se5", "space_group": "R-3m", "property": "relaxed structure and formation energy", "method": {"name": "r²SCAN+rVV10", "program": "dft"}, "notes": ["A learned potential took the relaxation's first steps, and DFT finished it. No distortion of lower symmetry was looked for, except any that an order of spins or orbitals brings, so the crystal may be unstable against one.", "The values with spin–orbit coupling rest on a further run, with no atom moved. All the others leave it out.", "The hull is built from a list of measured and predicted phases of these elements, in the same method. Most of those were relaxed by a learned potential and then loosely by DFT, which in a few left the potential's cell as it was.", "A label such as Sn1 counts that element's sites, in the structure's order.", "The formation energy is relative to hcp Mg, grey Sn and trigonal Se.", "Our list of phases has no other structure of this formula, so none was compared."], "caution": "Some of these results are doubtful; see the notes after them.", "structure": {"cell": {"a": 4.165, "c": 51.301}, "sites": [["Mg", "3a", 0, 0, 0], ["Sn", "6c", 0, 0, 0.2009], ["Sn", "6c", 0, 0, 0.3973], ["Se", "3b", 0, 0, 0.5], ["Se", "6c", 0, 0, 0.0981], ["Se", "6c", 0, 0, 0.305]], "relaxed_in": "r²SCAN+rVV10", "before_relaxation": {"source": "a calculated one from the Alexandria database", "space_group": "R-3m", "cell": {"a": 4.21, "c": 51.829}, "sites": [["Mg", "3a", 0, 0, 0], ["Sn", "6c", 0, 0, 0.201], ["Sn", "6c", 0, 0, 0.3971], ["Se", "3b", 0, 0, 0.5], ["Se", "6c", 0, 0, 0.0979], ["Se", "6c", 0, 0, 0.3051]]}}, "values": {"formation_energy_eV_per_atom": -0.609, "energy_above_hull_meV_per_atom": 68, "cohesive_energy_eV_per_atom": 3.53, "band_gap_eV": 0.0, "states_at_fermi_level_per_eV_per_atom": 0.019, "unenhanced_sommerfeld_coefficient_mJ_per_K2_per_mol_of_atoms": 0.04, "density_g_per_cm3": 5.78, "volume_Å3_per_atom": 25.69, "magnetic_order": "none", "formation_energy_with_spin_orbit_eV_per_atom": -0.6, "band_gap_with_spin_orbit_eV": 0.0, "states_at_fermi_level_with_spin_orbit_per_eV_per_atom": 0.019, "dimensions_of_bonding": 3, "is_polar": false, "nearest_neighbours_Å": {"Mg–Se": 2.81, "Sn–Se": 2.97}, "neighbours": {"Mg": "6 Se at 2.81 Å [MgSe₆ octahedron, angles 84 to 96°]", "Sn1": "6 Se at 2.98 Å [SnSe₆ octahedron]", "Sn2": "6 Se (3 at 2.97 and 3 at 3.02 Å) [SnSe₆ octahedron]", "Se1": "6 Sn at 2.98 Å", "Se2": "6 Sn (3 at 2.97 and 3 at 2.98 Å)", "Se3": "3 Mg at 2.81 Å and 3 Sn at 3.02 Å"}, "lowest_mixture_of_other_formulas": [{"formula": "SnSe", "space_group": "Pnma", "share_of_atoms": 0.8, "formation_energy_eV_per_atom": -0.478, "structure_is_from": "the Materials Project"}, {"formula": "MgSe", "space_group": "Fm-3m", "share_of_atoms": 0.2, "formation_energy_eV_per_atom": -1.473, "structure_is_from": "the Materials Project"}], "energy_above_that_mixture_meV_per_atom": 68}, "notes_on_the_results": {"notes": ["The states at the Fermi level are averaged over about 0.1 eV. The mesh of k-points doesn't resolve so few, so they and the Sommerfeld coefficient are only rough.", "Through its 6 Se, Mg shares edges with 6 Mg and 6 Sn, and corners with 6 Sn. Through its 6 Se, Sn1 shares edges with 12 Sn, and corners with 6 Sn (Sn–Se–Sn 180°). Through its 6 Se, Sn2 shares edges with 3 Mg and 9 Sn, and corners with 3 Mg and 3 Sn (Sn–Se–Sn 180°).", "The relaxed crystal is itself among the listed phases, one from Alexandria.", "No moments survive from a start with parallel spins.", "It has no gap, as the valence and conduction bands overlap, by at least 0.14 eV.", "With spin–orbit coupling it has no gap, as the valence and conduction bands overlap by at least 0.11 eV. Without it there is none, as they overlap by at least 0.14 eV. The two overlaps come from different k-points, so a change in them needn't all be the coupling's.", "Its bands, in r²SCAN+rVV10, touch or overlap only slightly, and that functional can close a real gap."], "on_the_method": {"known_error": "On compounds with a large volume per atom in our tests, it missed measured formation enthalpies by 0.06 eV per atom and volumes by 1.7% on average. Its competing phases and elements may have used any of our builds. Put on one zero, their energies agreed within 0.13 meV per atom in nine of ten, but about one magnetic run in fifty ended in another state."}}, "run_times": {"relaxation_and_ground_state": ["The learned potential PET-MAD, first guess at the structure, which DFT may not use (10 atoms): 12 s on 4 vCPUs (Intel Xeon).", "r²SCAN+rVV10 single point, 3 runs (10 atoms): from 9 s (49 k-points, spin-polarised) to 18 s (361 k-points) on 4 vCPUs (AMD EPYC), summing to 36 s.", "r²SCAN+rVV10 single point (10 atoms, 169 k-points, spin-polarised, light settings): 6 s on 16 vCPUs (AMD EPYC).", "r²SCAN+rVV10 relaxation (10 atoms, 196 k-points, 4 steps): 9 s on 16 vCPUs (AMD EPYC).", "r²SCAN+rVV10 single point with band energies, 2 runs (10 atoms, 200 k-points): 12 s (bands at 112 k-points) and 14 s (bands at 316 k-points) on 16 vCPUs (AMD EPYC).", "r²SCAN+rVV10 single point with band energies, 2 runs (10 atoms, 200 k-points): 16 s (bands at 15 k-points) and 17 s (bands at 19 k-points) on 4 vCPUs (AMD EPYC).", "r²SCAN+rVV10 single point with density of states (10 atoms, 100 k-points, 800-point k-mesh for the density of states): 10 s on 16 vCPUs (AMD EPYC).", "r²SCAN+rVV10+SOC single point with density of states (10 atoms, 100 k-points, 800-point k-mesh for the density of states): 15 s on 16 vCPUs (AMD EPYC).", "r²SCAN+rVV10+SOC single point with band energies (10 atoms, 100 k-points, bands at 11 k-points): 12 s on 16 vCPUs (AMD EPYC).", "Together these used 26 vCPU-minutes."]}}